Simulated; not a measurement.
{"formula": "Mg8InGa2", "space_group": "C2/m", "property": "relaxed structure and formation energy", "method": {"name": "r²SCAN", "program": "dft", "known_error": "On alloys and other crystals with few anions or none in our tests, it missed measured formation enthalpies by 0.05 eV per atom and volumes by 1.5% on average. Its competing phases and elements may have used any of our builds. Put on one zero, their energies agreed within 0.13 meV per atom in nine of ten, but about one magnetic run in fifty ended in another state."}, "notes": ["A learned potential took the relaxation's first steps, and DFT finished it. No distortion of lower symmetry was looked for, except any that an order of spins or orbitals brings, so the crystal may be unstable against one.", "The hull is built from a list of measured and predicted phases of these elements, in the same method. Most of those were relaxed by a learned potential and then loosely by DFT, which in a few left the potential's cell as it was.", "The states at the Fermi level are averaged over about 0.1 eV.", "A label such as Mg1 counts that element's sites, in the structure's order.", "The formation energy is relative to hcp Mg, tetragonal In and α-Ga.", "Our list of phases has no other structure of this formula, so none was compared."], "structure": {"cell": {"a": 15.953, "b": 4.559, "c": 7.058, "beta": 114.97}, "sites": [["Mg", "4i", 0.0971, 0, 0.4645], ["Mg", "4i", 0.1742, 0, 0.9313], ["Mg", "4i", 0.3186, 0, 0.7306], ["Mg", "4i", 0.4708, 0, 0.2445], ["In", "2a", 0, 0, 0], ["Ga", "4i", 0.3145, 0, 0.3271]], "relaxed_in": "r²SCAN", "before_relaxation": {"source": "a calculated one from the Alexandria database", "space_group": "C2/m", "cell": {"a": 16.098, "b": 4.5, "c": 7.142, "beta": 112.79}, "sites": [["Mg", "4i", 0.0991, 0, 0.4661], ["Mg", "4i", 0.1759, 0, 0.9288], ["Mg", "4i", 0.3261, 0, 0.7453], ["Mg", "4i", 0.4666, 0, 0.2524], ["In", "2a", 0, 0, 0], ["Ga", "4i", 0.3049, 0, 0.3258]]}}, "values": {"formation_energy_eV_per_atom": -0.1, "energy_above_hull_meV_per_atom": 31, "cohesive_energy_eV_per_atom": 2.08, "band_gap_eV": 0.0, "states_at_fermi_level_per_eV_per_atom": 0.33, "unenhanced_sommerfeld_coefficient_mJ_per_K2_per_mol_of_atoms": 0.78, "density_g_per_cm3": 3.2, "volume_Å3_per_atom": 21.15, "magnetic_order": "none", "dimensions_of_bonding": 3, "is_polar": false, "nearest_neighbours_Å": {"Mg–Ga": 2.75, "Mg–In": 2.98}, "neighbours": {"Mg1": "2 Ga at 2.76 Å, 1 In at 2.98 Å and 7 Mg at 2.99 to 3.34 Å", "Mg2": "3 Ga (1 at 2.75 and 2 at 2.97 Å), 8 Mg at 2.99 to 3.27 Å and 1 In at 3.02 Å [distorted cuboctahedron]", "Mg3": "3 Ga (1 at 2.82 and 2 at 3.02 Å), 8 Mg at 3.17 to 3.41 Å and 2 In at 3.54 Å", "Mg4": "1 Ga at 2.79 Å, 7 Mg at 3.00 to 3.41 Å and 2 In at 3.01 Å", "In": "12 Mg (8 at 2.98 to 3.02 and 4 at 3.54 Å) [distorted cuboctahedron]", "Ga": "9 Mg at 2.75 to 3.02 Å"}, "lowest_mixture_of_other_formulas": [{"formula": "Mg5Ga2", "space_group": "Ibam", "share_of_atoms": 0.636, "formation_energy_eV_per_atom": -0.142, "structure_is_from": "the Materials Project"}, {"formula": "Mg3In", "space_group": "Pm-3m", "share_of_atoms": 0.364, "formation_energy_eV_per_atom": -0.111, "structure_is_from": "the Materials Project"}], "energy_above_that_mixture_meV_per_atom": 31}, "notes_on_the_results": {"notes": ["No moments survive from a start with parallel spins."]}, "run_times": {"relaxation_and_ground_state": ["The learned potential PET-MAD, first guess at the structure, which DFT may not use (11 atoms): 19 s on 4 vCPUs (AMD EPYC).", "r²SCAN single point, 2 runs (11 atoms): 12 s (135 k-points, light settings) and 21 s (50 k-points, spin-polarised) on 4 vCPUs (AMD EPYC).", "r²SCAN single point, 2 runs (11 atoms): 7 s (135 k-points, spin-polarised, light settings) and 12 s (384 k-points) on 16 vCPUs (AMD EPYC).", "r²SCAN relaxation, 2 runs (11 atoms): 12 s (384 k-points, 4 steps) and 13 s (160 k-points, 5 steps) on 16 vCPUs (AMD EPYC).", "r²SCAN single point with band energies (11 atoms, 192 k-points, bands at 278 k-points): 11 s on 16 vCPUs (AMD EPYC).", "Together these used 18 vCPU-minutes."]}}